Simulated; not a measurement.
{"formula": "NiMnIO6", "space_group": "C2/c", "property": "band gap", "method": {"name": "HSE06, without phonons or spin–orbit coupling, but for the values that name the coupling", "program": "dft", "known_error": "In our tests on 44 magnetic insulators of 3d metals, HSE06 missed the measured gap, mostly an edge of absorption, by 0.7 eV on average, and was usually too wide."}, "notes": ["The least direct gap is taken within one spin.", "HSE06's band edges were sought on its k-mesh, at points where the ground state's bands lie at or near their edges, and where its own levels pointed to a narrower gap. So a place that symmetry doesn't fix is usually taken from those bands, and is only rough.", "HSE06 can hold up moments and open a false gap in a compound that is really a metal, as many with one d electron or a mixed valence are.", "That is with the moments along c, and is only an estimate, since a magnet's band edges may be other states in the two methods.", "Coordinates of k are in the reciprocal axes of the conventional cell.", "The remaining notes are on the crystal's structure and ground state.", "r²SCAN+U can choose the wrong magnetic order, or give one to a crystal that really has none.", "With a U, an order of the d orbitals can distort a crystal far more than it really does."], "caution": "The crystal's structure or ground state is in some doubt; see the notes after the results.", "values": {"band_gap_eV": 1.24, "gap_type": "indirect", "valence_top_at": "near k = (0.51, 0, 0.39)", "conduction_bottom_at": "near k = (0.37, 0, 0.31)", "least_direct_gap_eV": 1.33, "least_direct_gap_at": "near k = (0.39, 0, 0.36)", "band_gap_with_spin_orbit_eV": 1.24, "sizes_of_the_largest_moments_within_atomic_spheres_μB": {"Mn": 3.56, "Ni": 1.67}}, "structure": {"cell": {"a": 5.006, "b": 8.742, "c": 8.825, "beta": 92.15}, "sites": [["Ni", "4e", 0, 0.3451, 0.25], ["Mn", "4a", 0, 0, 0], ["I", "4e", 0, 0.6785, 0.25], ["O", "8f", 0.1605, 0.4808, 0.8705], ["O", "8f", 0.1624, 0.1645, 0.872], ["O", "8f", 0.1985, 0.1807, 0.3655]], "relaxed_in": "r²SCAN+U (U = 2.4 eV on Ni and 1.7 eV on Mn)", "starting_structure": "a calculated one from the Alexandria database"}, "ground_state": {"method": "r²SCAN+U", "program": "dft", "energy_above_hull_meV_per_atom": 79, "band_gap_eV": 0.06, "band_gap_with_spin_orbit_eV": 0.06, "magnetic_order": "ferromagnetic", "kind_of_order_is_decided_in_this_method": false}, "notes_on_the_results": {"notes": ["At their nearest, the two edges' k-points lie 0.18 Å⁻¹ apart.", "Both edges belong to the majority spin.", "Spin–orbit coupling doesn't change the gap in r²SCAN+U on this structure, and so is taken not to change HSE06's.", "The coupling changes the ground state's gap by at most a third, and on average narrows its direct gaps by under a third of the least one, so the bands are taken not to be inverted by it.", "The remaining notes are on the crystal's structure and ground state.", "The crystal's relaxation began in space group P-31c with 18 atoms in the primitive cell, and didn't keep that symmetry.", "The magnetic order is undecided, since the lowest states are too close to rank with confidence.", "The gap depends on the order: in r²SCAN+U and on the same k-points, another state, with opposed spins and no net moment, has a gap of 0.57 eV."]}, "run_times": {"this_property": ["HSE06 single point with band energies, 2 runs (18 atoms, 45 k-points, spin-polarised): 64 s (bands at 8 k-points) and 68 s (bands at 9 k-points) on 16 vCPUs (Intel Xeon)."]}}